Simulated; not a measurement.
{"formula": "TlBiTe2", "space_group": "R-3m", "property": "an insulator's quasiparticle gap, with spin–orbit coupling", "method": {"name": "G₀W₀ with spin–orbit coupling, starting from the crystal as relaxed in r²SCAN+rVV10", "program": "dft", "run_in": "G₀W₀ with spin–orbit coupling", "as_run": ["G₀W₀ from r²SCAN, by the DFT code, on the structure that r²SCAN+rVV10 relaxed in the DFT code, with the screening's full dependence on frequency and without phonons."], "in_general": "One step of many-body perturbation theory corrects the band edges, usually r²SCAN's. With elements beyond Ni, each then moves as spin–orbit coupling moves it in r²SCAN. Excitons and phonons are left out. On 23 heavy-atom crystals it missed measured gaps by 0.2 eV on average and 0.9 at worst, mostly too wide. Beyond those, CsF's was 0.8 too narrow. Copper's filled d levels make gaps about 1 eV too narrow, probably partly because our basis is incomplete. The DFT code calculates the quasiparticle levels, and r²SCAN's with and without the coupling. Our own scripts extrapolate the first in plane waves and k-points, interpolate them onto the crystal's denser bands, and add the coupling's effect."}, "structure": {"cell": {"a": 4.522, "c": 23.504}, "sites": [["Tl", "3a", 0, 0, 0], ["Bi", "3b", 0, 0, 0.5], ["Te", "6c", 0, 0, 0.242]], "relaxed_in": "r²SCAN+rVV10", "starting_structure": "a calculated one from the Materials Project"}, "values": {"band_gap_by_G₀W₀_plus_r²SCAN's_shift_by_spin–orbit_coupling_in_eV": null, "least_direct_gap_by_G₀W₀_plus_r²SCAN's_shift_by_spin–orbit_coupling_in_eV": null, "excess_of_the_least_direct_gap_over_the_band_gap_by_G₀W₀_plus_r²SCAN's_shift_by_spin–orbit_coupling_in_eV": null}, "notes_on_the_results": {"notes": ["G₀W₀ from r²SCAN, by the DFT code, on the structure that r²SCAN+rVV10 relaxed in the DFT code, with the screening's full dependence on frequency and without phonons.", "Band gap by G₀W₀, without spin–orbit coupling: 0.78 eV, direct, at Γ. Other k-points, in another valley or along a flat band, lie so near an edge in energy that whether the gap is direct is too close to tell. Taken at face value, the valence band is 0.04 eV lower at a point near k = (0.13, 0, 1.15) than at Γ. Here k is in the reciprocal axes of the conventional cell.", "The gap with the coupling isn't given as a value. The coupling leaves r²SCAN with a least direct gap of 0.24 eV, too narrow to rule out an inversion of the bands. Adding its shifts all the same would leave 0.26 eV, which may be far out and doesn't count as a result. If the bands are inverted, the shifts go to the wrong states, and that figure is too wide by about twice r²SCAN's inverted gap.", "In r²SCAN without rVV10, G₀W₀'s two edge states lie 0.58 eV apart. With bare exact exchange in place of r²SCAN's exchange and correlation they would lie 3.9 eV apart, so screening takes back 3.1 eV. The quasiparticles' weights Z are 0.77 at the top and 0.78 at the bottom.", "Convergence: 108 k-points, with the screening and the empty bands cut off at 100 eV, give an unconverged 0.67 eV. Extrapolating the mesh, from 49 and 108 points, changes that by 0.00 eV. Extrapolating the basis, by runs with harder PAW files and cutoffs of up to 260 eV on a coarser mesh, and by a remainder that is fitted to higher cutoffs in small cells, changes it by +0.11 eV. The numerical error is about ±0.06 eV, mostly from the basis."], "on_the_method": {"caveats": ["The numerical error is about ±0.06 eV, mostly from the basis."]}}, "run_times": {"this_calculation": ["G₀W₀@r²SCAN quasiparticle energies with their ground state, 5 runs (4 atoms): from 10 s (4 k-points, 345 bands, 100 eV screening cutoff) to 47 s (4 k-points, 1,359 bands, 260 eV screening cutoff) on 4 vCPUs (AMD EPYC), summing to 1.9 min.", "G₀W₀@r²SCAN quasiparticle energies with their ground state (4 atoms, 108 k-points, 345 bands, 100 eV screening cutoff): 10 s on 16 vCPUs (AMD EPYC).", "r²SCAN+rVV10 single point with band energies, 2 runs (4 atoms, 196 k-points): 5 s (bands at 1 k-point) and 9 s (bands at 21 k-points) on 4 vCPUs (AMD EPYC).", "r²SCAN single point, 2 runs (4 atoms): 7 s (64 k-points) and 10 s (256 k-points) on 4 vCPUs (AMD EPYC).", "r²SCAN single point with band energies, 5 runs (4 atoms): from 5 s (196 k-points, bands at 11 k-points) to 15 s (196 k-points, bands at 98 k-points) on 4 vCPUs (AMD EPYC), summing to 37 s.", "r²SCAN+SOC single point with band energies (4 atoms, 108 k-points, with a search for the band edges over many further k-points): 28 s on 16 vCPUs (AMD EPYC).", "r²SCAN+SOC single point with band energies (4 atoms, 108 k-points, bands at 7 k-points): 8 s on 4 vCPUs (AMD EPYC).", "Together these used 23 vCPU-minutes."]}}